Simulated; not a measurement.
{"formula": "MgAu14Ge", "space_group": "Amm2", "property": "Mössbauer parameters", "of": {"nucleus": "197Au"}, "method": {"name": "r²SCAN", "program": "dft", "known_error": "Those of linear gold(I) were 11 to 38% too small, and those of square-planar gold(III) up to 1.9 mm/s off, most of all where the measured one is near zero."}, "notes": ["Spin–orbit coupling is left out, which can move the gradients at and beside Au. In our tests it moved some heavy elements' by next to nothing, and Bi's in Bi₂Se₃ by over half."], "caution": "Some of these results are doubtful; see the notes after them.", "structure": {"cell": {"a": 9.518, "b": 5.863, "c": 10.05}, "sites": [["Mg", "2a", 0, 0, 0], ["Au", "2b", 0.5, 0, 0.005], ["Au", "2b", 0.5, 0, 0.5052], ["Au", "4c", 0.2462, 0, 0.1703], ["Au", "4c", 0.2536, 0, 0.674], ["Au", "4d", 0, 0.2465, 0.746], ["Au", "4e", 0.5, 0.2472, 0.2566], ["Au", "8f", 0.2429, 0.2506, 0.4238], ["Ge", "2a", 0, 0, 0.4923]], "relaxed_in": "r²SCAN", "starting_structure": "a calculated one from the Alexandria database"}, "values": {"sites": {"Au1": {"isomer_shift_mm_per_s": null, "quadrupole_splitting_mm_per_s": 0.3}, "Au2": {"isomer_shift_mm_per_s": null, "quadrupole_splitting_mm_per_s": null}, "Au3": {"isomer_shift_mm_per_s": null, "quadrupole_splitting_mm_per_s": 0.47, "Vzz_1e21_V_per_m2": 4.45, "asymmetry": 0.07, "Vzz_axis": "towards a neighbouring Mg"}, "Au4": {"isomer_shift_mm_per_s": null, "quadrupole_splitting_mm_per_s": 0.59, "Vzz_1e21_V_per_m2": 5.42, "asymmetry": 0.42, "Vzz_axis": "towards a neighbouring Ge"}, "Au5": {"isomer_shift_mm_per_s": null, "quadrupole_splitting_mm_per_s": 1.33, "Vzz_1e21_V_per_m2": 11.8, "asymmetry": 0.63, "Vzz_axis": "along c"}, "Au6": {"isomer_shift_mm_per_s": null, "quadrupole_splitting_mm_per_s": 0.43}, "Au7": {"isomer_shift_mm_per_s": null, "quadrupole_splitting_mm_per_s": 0.7, "Vzz_1e21_V_per_m2": 6.41, "asymmetry": 0.47, "Vzz_axis": "at 34° to its shortest bond (to Ge)"}}}, "ground_state": {"method": "r²SCAN", "program": "dft", "energy_above_hull_meV_per_atom": 57, "magnetic_order": "none"}, "notes_on_the_results": {"notes": ["The parameters are for atoms at rest. Velocities are for the γ ray of 77.3 keV. The splitting has the sign of eQVzz, for the ground level's tabulated quadrupole moment Q of +547 mb (Stone, IAEA, INDC(NDS)-0833, 2021). A site's number counts its element's sites in the structure's order.", "At Au1 the isomer shift comes out as −0.92 mm/s.", "At Au1, a coarser mesh of k-points changes the quadrupole splitting by 0.10 mm/s.", "So its gradient, in 10²¹ V/m², isn't given as a value: Vzz = +2.79 along a and η = 0.11.", "At Au2 the isomer shift comes out as −0.86 mm/s.", "At Au2 the quadrupole splitting comes out as 0.39 mm/s in size. That isn't given as a value, since a coarser mesh of k-points changes it by 0.13 mm/s.", "At Au3 the isomer shift comes out as −0.50 mm/s.", "At Au3, a coarser mesh of k-points changes the quadrupole splitting by 0.06 mm/s.", "At Au4 the isomer shift comes out as −1.02 mm/s.", "At Au4, a coarser mesh of k-points changes the quadrupole splitting by 0.05 mm/s.", "At Au5 the isomer shift comes out as +0.63 mm/s.", "At Au6 the isomer shift comes out as −0.69 mm/s.", "At Au6, a coarser mesh of k-points changes the quadrupole splitting by 0.11 mm/s.", "So its gradient, in 10²¹ V/m², isn't given as a value: Vzz = +3.85 along a and η = 0.63.", "At Au7 the isomer shift comes out as −0.05 mm/s.", "At Au7, a coarser mesh of k-points changes the quadrupole splitting by 0.05 mm/s.", "By Löwdin's projections in the DFT code, Au4's d orbitals hold 9.77 electrons, and dxy + dx²−y² − (dxz + dyz)/2 − dz² is +0.01, with z along the axis of Vzz; Au5's d orbitals hold 9.75 electrons, and dxy + dx²−y² − (dxz + dyz)/2 − dz² is +0.02, with z along the axis of Vzz; Au7's d orbitals hold 9.76 electrons, and dxy + dx²−y² − (dxz + dyz)/2 − dz² is +0.02, with z along the axis of Vzz. These counts move charge from anions to cations, so they compare only between sites with like neighbours, and to about 0.03 electron. A positive imbalance makes Vzz more positive, but uneven p orbitals, which aren't counted, often outweigh it.", "The isomer shift is against a source in Pt, from the density at the nucleus by a straight line that is fitted to the measured shifts of 12 sites. It misses those by nearly a fifth of their range, so the shift isn't given as a value."]}, "run_times": {"this_property": ["r²SCAN single point with electric field gradients (16 atoms, 847 k-points): 49 s on 16 vCPUs (Intel Xeon).", "r²SCAN single point with electric field gradients on a coarser k-mesh as a check (16 atoms, 336 k-points): 3.5 min on 4 vCPUs (Intel Xeon).", "r²SCAN single point (16 atoms, 864 k-points): 2.5 min on 16 vCPUs (Intel Xeon).", "Together these used 68 vCPU-minutes."]}}